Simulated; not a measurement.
{"formula": "Pt2Cu3Zn", "space_group": "P2_1/m", "property": "Bader charges", "method": {"name": "r²SCAN, with Bader's analysis of the density", "program": "our DFT code", "known_error": "In our tests on over 100 crystals, our DFT code's and VASP's mean charges of an element differed by 0.01 e in the median, and by about 0.3 e at most, in perchlorates, where our DFT code's match a calculation with all the electrons."}, "notes": ["A Bader charge is not an oxidation state: in a salt it's usually smaller, and in an alloy it also counts how the atoms share the space.", "Our own script averages the atoms' charges, and gives any maximum of the density on a bond between two like atoms of a non-metal or metalloid to those atoms.", "Electrons between the atoms, as in an electride, count as an atom's unless the density has a maximum there.", "The values leave out spin–orbit coupling."], "structure": {"cell": {"a": 5.273, "b": 3.78, "c": 7.902, "beta": 91.3}, "sites": [["Pt", "2e", 0.1351, 0.25, 0.4074], ["Pt", "2e", 0.6382, 0.25, 0.0919], ["Cu", "2e", 0.1329, 0.25, 0.0789], ["Cu", "2e", 0.6153, 0.25, 0.751], ["Cu", "2e", 0.6239, 0.25, 0.4223], ["Zn", "2e", 0.1162, 0.25, 0.7476]], "relaxed_in": "r²SCAN", "starting_structure": "a calculated one from the Alexandria database"}, "values": {"mean_charges_e": {"Pt": -0.65, "Cu": 0.25, "Zn": 0.56}, "mean_basin_volumes_Å3": {"Pt": 17.8, "Cu": 10.9, "Zn": 10.5}}, "ground_state": {"method": "r²SCAN", "program": "our DFT code", "energy_above_hull_meV_per_atom": 47, "magnetic_order": "none"}, "run_times": {"this_property": ["Our DFT code, r²SCAN single point with Bader charges (12 atoms, 560 k-points): 79 s on 16 vCPUs (Intel Xeon)."]}}